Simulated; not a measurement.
{"material": "amorphous SiO₂/largely crystalline HfO₂ with an oxide layer of 75% Nb and 25% Ta", "family": "dipole layers between amorphous silica and largely crystalline hafnia", "design": {"dopant": "Ta", "codopant": "Nb", "share": 75}, "added_cations_1e14_per_cm2": {"Nb": 5.44, "Ta": 1.81}, "method": "Learned potentials made this structure. NEP89 quenched the two films, and PET-MAD relaxed them, and then, with every mass set to 25 u, melted the middle of the stack at 5000 K, held it at 3200 K for 4.5 ps, cooled it to 1400 K in 9 ps and then to 100 K, and relaxed it. r²SCAN at 500 eV (PAW, Γ point, dipole correction) then relaxed it for up to 12 steps, towards 0.12 eV/Å. Atoms tagged 0 stayed where the potentials put them, and those tagged 2 moved as one body. The undoped stacks' and crystalline oxides' values were calculated beforehand in the DFT code, with the same PAW files. A threshold shift is the vacuum step of a blank, which is the same stack with a layer of HfO₂, less this stack's.", "check_against_measurements": "This method missed its check: for six elements, differences between mean shifts were 0.32 V off, where 0.25 was allowed and predicting no change gives 0.44. That supports a large change's direction, and not its size. The other quantities are unchecked. No measured shift was compared for Nb.", "limits": "There is no silicon channel, gate metal or fixed charge, and the layer was put at the interface by hand. The potentials have no explicit long-range electrostatics. PET-MAD's energies favour large dipoles more than r²SCAN's do, so it probably exaggerates differences between layers. The slab's free faces can set its gap. The melt's height is fixed by an assumed volume for each oxide, which the added thickness mostly repeats.", "note": "This is one small glass. Its step scatters from glass to glass by 0.6 to 1.2 V, depending on the layer, so only the mean of many is a prediction. A state's shares are as the DFT code divides it among the atoms, and another division would give other shares.", "zero_of_the_shifts": "The blank only adds HfO₂ to HfO₂, which should shift nothing, yet its vacuum step lies 0.26 ± 0.05 V from that of the stack with no layer, for an unknown cause. So the zero of these shifts is unsure by about that much, and those from the blank were mostly more negative than the measured ones.", "threshold_shift_of_all_cells_V": {"mean": -0.292, "standard_error": 0.065, "cells": 128, "mean_from_the_stack_with_no_layer": -0.027}, "r2SCAN": {"vacuum_step_hafnia_less_silica_eV": -0.775, "slab_gap_eV": 2.981, "highest_filled_state_shares": {"O": 0.96, "Si": 0.0, "Hf": 0.04, "Nb": 0.0, "Ta": 0.0}, "lowest_empty_state_shares": {"O": 0.32, "Si": 0.01, "Hf": 0.09, "Nb": 0.53, "Ta": 0.05}, "threshold_shift_V": -1.611, "largest_force_left_eV_per_angstrom": 0.505, "dopants": {"Nb": {"effective_coordination_number": 4.55, "oxygen_bond_angstrom": 1.906, "share_of_its_oxygens_on_Si": 0.29, "share_of_its_oxygens_on_Hf": 0.57}, "Ta": {"effective_coordination_number": 5.43, "oxygen_bond_angstrom": 1.965, "share_of_its_oxygens_on_Si": 0.08, "share_of_its_oxygens_on_Hf": 0.75}}, "Si_O_Si_bridges": 42, "oxygens_on_one_Si": 11, "O_O_bonds": 0}, "structure_from_the_learned_potentials": {"cell_angstrom": [10.5, 10.5, 30.0], "elements": "O Si Si Si O O O Si O O O Si Si O Si O Si Si Si O Si O O Si O O O Si Si O O O O O Si O O Si O O Si O O O O Si O O Si O O O O Si O Si O O O Si Si O O Si O O O O O O O O Hf O O Hf O O O O Hf O O Hf Hf O Hf O O O Hf O Hf O O O O O Hf O Hf O O O Hf O O Hf O O Hf Hf O O Hf O O O O Hf Hf O O O O Hf O Hf O O Hf O O O Hf O O O Hf O Hf O O Hf Nb O Nb O O O Ta O O O O O O O O O O Nb O Nb O O Nb Ta Nb O O O", "tags": "1110001111100100011011100101100111000101100000110010101100000111001000012121221112122112221111122121211122121111212222112211112222121122222211211111111111111111111111111111", "positions_angstrom": [[4.159, 3.393, 12.561], [4.512, 4.415, 11.383], [6.693, 6.952, 9.215], [1.159, 3.825, 6.051], [6.919, 7.622, 6.067], [6.469, 1.469, 6.288], [10.389, 4.041, 9.979], [7.583, 4.766, 10.938], [9.736, 2.446, 12.209], [8.452, 9.86, 10.852], [3.713, 8.299, 10.525], [8.874, 3.632, 6.376], [10.361, 4.846, 8.552], [3.631, 1.355, 14.303], [3.841, 4.795, 5.855], [1.033, 4.197, 7.638], [7.846, 0.888, 6.965], [7.414, 10.208, 9.802], [4.244, 9.79, 10.169], [4.77, 3.497, 5.456], [3.032, 2.587, 13.375], [9.892, 1.406, 9.802], [1.718, 9.914, 13.261], [8.081, 8.376, 6.95], [1.217, 0.791, 8.288], [4.135, 6.05, 14.305], [1.856, 8.238, 7.468], [4.86, 7.511, 14.377], [0.322, 0.097, 9.451], [8.982, 2.022, 6.67], [10.392, 9.069, 8.92], [6.087, 4.595, 11.447], [6.023, 7.328, 10.633], [3.963, 4.828, 20.13], [2.26, 1.358, 7.185], [3.602, 4.779, 7.454], [3.718, 9.927, 8.678], [9.581, 2.745, 10.621], [2.317, 4.683, 5.262], [6.479, 7.259, 14.615], [9.984, 2.63, 13.794], [7.567, 8.204, 8.51], [1.594, 2.268, 6.036], [10.159, 4.002, 5.425], [4.715, 6.122, 5.533], [6.066, 3.047, 6.339], [3.895, 5.903, 11.545], [5.836, 10.088, 10.052], [0.318, 7.854, 7.944], [0.245, 6.421, 8.718], [1.17, 10.32, 10.783], [8.157, 9.908, 6.409], [2.073, 1.908, 12.271], [4.162, 3.597, 8.396], [8.047, 3.28, 10.501], [4.601, 7.346, 11.444], [7.372, 3.883, 5.815], [3.384, 2.216, 7.997], [7.768, 0.681, 8.551], [3.17, 9.232, 7.302], [5.41, 7.195, 6.543], [4.021, 3.855, 9.958], [7.673, 5.743, 9.632], [2.143, 0.303, 11.951], [5.585, 6.609, 8.058], [2.811, 0.039, 6.409], [3.665, 0.204, 11.359], [9.612, 7.793, 6.823], [8.996, 4.578, 7.699], [4.389, 8.449, 6.611], [5.712, 3.369, 7.911], [4.75, 8.093, 12.876], [4.257, 10.498, 24.309], [4.313, 8.376, 15.65], [5.729, 10.499, 22.924], [5.172, 10.461, 20.563], [2.964, 8.755, 24.681], [8.25, 6.997, 22.73], [3.336, 1.203, 17.485], [6.591, 9.042, 21.024], [10.169, 9.746, 17.769], [8.253, 3.498, 22.731], [9.448, 5.149, 20.918], [4.257, 3.498, 24.312], [6.841, 5.251, 23.215], [5.121, 8.837, 18.995], [0.108, 3.479, 20.524], [5.724, 6.999, 22.922], [0.158, 1.748, 24.732], [0.158, 8.749, 24.734], [7.779, 1.813, 19.468], [0.127, 7.934, 18.416], [7.878, 5.15, 19.706], [4.108, 1.982, 20.199], [1.408, 5.302, 20.937], [3.004, 10.499, 22.723], [5.405, 8.747, 24.737], [0.552, 8.705, 21.056], [9.509, 3.498, 24.312], [6.519, 5.181, 21.125], [1.591, 5.253, 23.21], [9.137, 3.51, 18.955], [6.466, 1.692, 21.149], [2.974, 6.85, 18.433], [1.594, 1.75, 23.209], [0.473, 7.001, 22.919], [0.591, 1.554, 14.251], [6.844, 1.748, 23.217], [1.333, 1.626, 21.101], [8.432, 7.151, 19.652], [0.288, 6.638, 16.823], [10.455, 6.892, 20.322], [5.729, 3.499, 22.925], [9.309, 1.876, 20.834], [1.593, 8.751, 23.207], [0.478, 10.5, 22.918], [0.156, 5.25, 24.734], [5.402, 5.25, 24.738], [1.947, 6.109, 15.883], [5.275, 3.538, 20.83], [9.507, 6.999, 24.311], [8.255, 10.492, 22.731], [6.567, 3.443, 19.298], [9.099, 10.019, 14.217], [3.054, 4.322, 17.446], [7.242, 8.846, 19.082], [3.002, 3.501, 22.728], [9.512, 10.496, 24.311], [8.216, 5.251, 24.685], [8.218, 1.751, 24.686], [10.37, 0.11, 20.879], [2.962, 5.254, 24.681], [6.425, 0.366, 19.007], [8.235, 9.537, 17.155], [6.843, 8.749, 23.215], [2.998, 7.008, 22.725], [0.477, 3.501, 22.919], [2.966, 1.751, 24.68], [4.254, 7.0, 24.31], [5.406, 1.748, 24.737], [4.536, 7.671, 17.54], [4.858, 3.25, 15.867], [8.216, 8.748, 24.688], [8.106, 0.51, 15.785], [9.3, 5.814, 13.822], [7.752, 5.141, 17.636], [4.49, 1.519, 15.972], [10.254, 4.423, 16.552], [3.211, 10.205, 19.96], [0.602, 8.745, 16.027], [2.557, 1.302, 19.295], [8.073, 1.882, 17.341], [0.8, 0.388, 18.998], [6.663, 7.523, 17.564], [1.649, 3.185, 19.223], [10.326, 4.238, 13.901], [5.112, 5.849, 16.603], [2.503, 3.666, 14.48], [6.077, 0.584, 15.763], [10.435, 7.042, 13.456], [7.681, 4.655, 15.232], [3.359, 4.909, 15.636], [9.012, 6.74, 15.735], [8.665, 3.664, 16.704], [8.75, 2.385, 14.893], [8.377, 5.444, 12.195], [2.488, 5.108, 19.075], [6.999, 6.24, 16.148], [0.364, 10.126, 14.639], [8.913, 10.124, 19.513], [0.548, 5.656, 18.659], [10.212, 0.587, 16.299]]}, "structure_after_r2SCAN": {"cell_angstrom": [10.5, 10.5, 30.0], "elements": "O Si Si Si O O O Si O O O Si Si O Si O Si Si Si O Si O O Si O O O Si Si O O O O O Si O O Si O O Si O O O O Si O O Si O O O O Si O Si O O O Si Si O O Si O O O O O O O O Hf O O Hf O O O O Hf O O Hf Hf O Hf O O O Hf O Hf O O O O O Hf O Hf O O O Hf O O Hf O O Hf Hf O O Hf O O O O Hf Hf O O O O Hf O Hf O O Hf O O O Hf O O O Hf O Hf O O Hf Nb O Nb O O O Ta O O O O O O O O O O Nb O Nb O O Nb Ta Nb O O O", "tags": "1110001111100100011011100101100111000101100000110010101100000111001000012121221112122112221111122121211122121111212222112211112222121122222211211111111111111111111111111111", "positions_angstrom": [[4.25, 3.438, 12.542], [4.568, 4.465, 11.37], [6.714, 6.938, 9.193], [1.159, 3.825, 6.051], [6.919, 7.622, 6.067], [6.469, 1.469, 6.288], [10.404, 4.04, 9.974], [7.638, 4.758, 10.893], [9.809, 2.435, 12.202], [8.478, 9.846, 10.867], [3.784, 8.366, 10.643], [8.874, 3.632, 6.376], [10.361, 4.846, 8.552], [3.784, 1.389, 14.207], [3.841, 4.795, 5.855], [1.033, 4.197, 7.638], [7.846, 0.888, 6.965], [7.457, 10.189, 9.797], [4.294, 9.821, 10.154], [4.77, 3.497, 5.456], [3.107, 2.633, 13.348], [9.9, 1.389, 9.808], [1.921, 10.001, 13.184], [8.081, 8.376, 6.95], [1.217, 0.791, 8.288], [4.426, 6.078, 14.32], [1.856, 8.238, 7.468], [5.24, 7.493, 14.405], [0.34, 0.092, 9.452], [8.982, 2.022, 6.67], [10.392, 9.069, 8.92], [6.146, 4.627, 11.414], [6.082, 7.335, 10.609], [4.457, 4.86, 20.002], [2.26, 1.358, 7.185], [3.602, 4.779, 7.454], [3.718, 9.927, 8.678], [9.612, 2.733, 10.625], [2.317, 4.683, 5.262], [6.839, 7.141, 14.637], [10.2, 2.696, 13.756], [7.567, 8.204, 8.51], [1.594, 2.268, 6.036], [10.159, 4.002, 5.425], [4.715, 6.122, 5.533], [6.066, 3.047, 6.339], [3.966, 5.954, 11.572], [5.881, 10.081, 10.014], [0.318, 7.854, 7.944], [0.245, 6.421, 8.718], [1.247, 10.356, 10.751], [8.157, 9.908, 6.409], [2.177, 2.019, 12.165], [4.162, 3.597, 8.396], [8.076, 3.252, 10.491], [4.713, 7.38, 11.492], [7.372, 3.883, 5.815], [3.384, 2.216, 7.997], [7.768, 0.681, 8.551], [3.17, 9.232, 7.302], [5.41, 7.195, 6.543], [4.05, 3.901, 9.951], [7.696, 5.724, 9.572], [2.245, 0.41, 11.87], [5.585, 6.609, 8.058], [2.811, 0.039, 6.409], [3.758, 0.331, 11.273], [9.612, 7.793, 6.823], [8.996, 4.578, 7.699], [4.389, 8.449, 6.611], [5.712, 3.369, 7.911], [5.057, 8.085, 12.912], [4.783, 10.578, 24.241], [4.752, 8.408, 15.669], [6.255, 10.579, 22.856], [5.609, 10.531, 20.512], [3.49, 8.835, 24.613], [8.775, 7.077, 22.662], [3.692, 1.241, 17.399], [7.032, 9.109, 20.974], [10.57, 9.781, 17.703], [8.779, 3.578, 22.663], [9.934, 5.22, 20.863], [4.783, 3.578, 24.244], [7.367, 5.331, 23.147], [5.548, 8.952, 18.938], [0.594, 3.552, 20.512], [6.25, 7.079, 22.854], [0.684, 1.828, 24.664], [0.684, 8.829, 24.666], [8.256, 1.848, 19.452], [0.492, 7.938, 18.307], [8.396, 5.291, 19.657], [4.602, 2.055, 20.093], [1.903, 5.378, 20.885], [3.53, 10.579, 22.655], [5.931, 8.827, 24.669], [1.068, 8.776, 20.969], [10.035, 3.578, 24.244], [7.008, 5.267, 21.049], [2.117, 5.333, 23.142], [9.611, 3.566, 18.895], [6.947, 1.799, 21.077], [3.383, 6.947, 18.47], [2.12, 1.83, 23.14], [0.999, 7.081, 22.851], [0.859, 1.668, 14.19], [7.37, 1.828, 23.149], [1.832, 1.679, 21.037], [8.922, 7.289, 19.723], [0.484, 6.549, 16.763], [10.932, 6.989, 20.25], [6.255, 3.579, 22.857], [9.815, 1.942, 20.777], [2.119, 8.831, 23.139], [1.004, 10.58, 22.85], [0.682, 5.33, 24.666], [5.928, 5.33, 24.67], [2.187, 6.188, 15.872], [5.8, 3.626, 20.728], [10.033, 7.079, 24.243], [8.781, 10.572, 22.663], [7.101, 3.574, 19.166], [9.354, 10.092, 14.198], [3.355, 4.387, 17.382], [7.67, 8.899, 19.055], [3.528, 3.581, 22.659], [10.038, 10.576, 24.243], [8.741, 5.331, 24.617], [8.744, 1.831, 24.618], [10.862, 0.165, 20.81], [3.488, 5.334, 24.613], [6.893, 0.422, 18.986], [8.605, 9.553, 17.109], [7.368, 8.829, 23.147], [3.523, 7.088, 22.657], [1.002, 3.581, 22.851], [3.491, 1.831, 24.612], [4.78, 7.08, 24.242], [5.932, 1.828, 24.669], [4.95, 7.718, 17.555], [4.994, 3.303, 15.742], [8.741, 8.828, 24.62], [8.406, 0.581, 15.77], [9.707, 5.96, 13.478], [8.76, 5.568, 17.59], [4.74, 1.554, 15.822], [10.725, 4.324, 16.384], [3.655, 10.285, 19.918], [0.819, 8.755, 15.906], [3.011, 1.383, 19.242], [8.55, 1.859, 17.371], [1.264, 0.414, 18.911], [7.033, 7.409, 17.703], [2.111, 3.246, 19.212], [10.55, 4.298, 13.738], [5.462, 5.86, 16.628], [2.65, 3.734, 14.466], [6.403, 0.74, 15.651], [10.908, 6.977, 12.817], [7.635, 4.362, 15.772], [3.595, 4.948, 15.594], [9.367, 6.61, 15.325], [9.139, 3.669, 16.836], [9.035, 2.449, 14.905], [8.487, 5.434, 12.099], [2.92, 5.197, 19.049], [7.348, 6.162, 16.215], [0.624, 10.198, 14.605], [9.367, 10.195, 19.463], [0.962, 5.658, 18.615], [10.59, 0.652, 16.257]]}, "run_times": ["melt and quench of 2 cells with the learned potential PET-MAD, 64 runs (172 atoms): 2,526 to 6,703 s each on 4 vCPUs (AMD EPYC, Intel Xeon).", "r²SCAN relaxation, 128 runs (172 atoms): 105 to 1,336 s each on 16 vCPUs (AMD EPYC, Intel Xeon).", "HSE06 single point, 4 runs (172 atoms): 536 to 884 s each on 16 vCPUs (AMD EPYC)."]}